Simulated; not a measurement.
{"formula": "HfZr4N4", "space_group": "I4/m", "property": "pair of antisites", "of": {"defect": "Hf and Zr on each other's sites", "charge": 0}, "method": {"name": "r²SCAN supercell, relaxed in a fixed cell", "program": "dft", "known_error": "It wasn't checked against measurement; in our tests larger cells changed it by up to 0.52 eV, and may change it by more where the two atoms aren't neighbours or leave their sites."}, "notes": ["Two nearby atoms of unlike elements, from among Hf and Zr, were exchanged in a supercell of 72 atoms that repeats every 10.1 Å, and all atoms were relaxed in the fixed cell.", "The values leave out spin–orbit coupling."], "caution": "Some of these results are doubtful; see the notes after them.", "structure": {"cell": {"a": 7.176, "c": 4.661}, "sites": [["Hf", "2a", 0, 0, 0], ["Zr", "8h", 0.193, 0.3951, 0], ["N", "8h", 0.0988, 0.7019, 0]], "relaxed_in": "r²SCAN", "starting_structure": "a calculated one from the Alexandria database"}, "values": {"energy_to_exchange_two_nearby_atoms_eV": -0.05}, "ground_state": {"method": "r²SCAN", "program": "dft", "energy_above_hull_meV_per_atom": 27, "magnetic_order": "none"}, "notes_on_the_results": {"notes": ["The cheapest pair is Hf–Zr (3.29 Å), whose exchange takes −0.05 eV. Since that is below zero, the crystal is lower with some atoms exchanged than in this order.", "The mean distance to the atoms that were nearest to each site goes from 2.25 to 2.29 Å with Zr on Hf's site (4 N) and from 2.29 to 2.25 Å with Hf on Zr's site (5 N).", "A learned potential (PET-OMat) gave DFT its first guesses, and found no other low minimum by pushing the atoms around this pair, leaving aside any in which it goes back. Also relaxed: Hf–Zr (3.16 Å), at the same energy."]}, "run_times": {"this_property": ["The learned potential PET-OMat, relaxations of a supercell with an antisite pair (72 atoms, 2 defect positions): 25 s on 16 vCPUs (AMD EPYC).", "r²SCAN relaxation in a fixed cell, 2 runs (72 atoms, 16 k-points): 48 s (3 steps) and 53 s (4 steps) on 16 vCPUs.", "r²SCAN relaxation in a fixed cell (72 atoms, 16 k-points, 4 steps): 4.8 min on 4 vCPUs (Intel Xeon Platinum 8124M).", "r²SCAN single point, 2 runs: 42 s (9 atoms, 128 k-points) and 4.1 min (72 atoms, 16 k-points, spin-polarised) on 4 vCPUs (AMD EPYC).", "r²SCAN single point, 4 runs (72 atoms): from 61 s (16 k-points, spin-polarised) to 4.5 min (144 k-points) on 16 vCPUs (AMD EPYC), summing to 8.5 min.", "r²SCAN single point (72 atoms, 16 k-points, spin-polarised): 5 s on one H100 GPU.", "r²SCAN single point (9 atoms, 1,152 k-points): 4 s on one H100 GPU.", "Together these used 3.5 vCPU-hours and 9 s of an H100.", "Its runs, timed or not, include those on the perfect crystal."]}}